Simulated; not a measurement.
{"formula": "Sc2HfZrN4", "space_group": "P2/m", "property": "plasma frequency and Fermi velocity", "method": {"name": "r²SCAN", "program": "The DFT code and BoltzTraP2 26.3.1", "known_error": "In our tests on 28 metals, its plasma frequencies missed the measured ones by 13% in the median and were mostly too high, most of all in the magnets Fe and FeSn, at 1.7 and 2.6 times the measured."}, "notes": ["BoltzTraP2 interpolated the bands from 4422 irreducible k-points. The sums over the Fermi surface are at 300 K, without spin–orbit coupling. The plasma frequency is Drude's, unscreened. All electrons are taken to have one mean free path λ, which isn't calculated. Correlations that make electrons heavier are left out."], "structure": {"cell": {"a": 5.545, "b": 3.199, "c": 5.543, "beta": 109.47}, "sites": [["Sc", "1a", 0, 0, 0], ["Sc", "1e", 0.5, 0.5, 0], ["Hf", "1f", 0, 0.5, 0.5], ["Zr", "1g", 0.5, 0, 0.5], ["N", "2m", 0.2457, 0, 0.7465], ["N", "2n", 0.2471, 0.5, 0.2513]], "relaxed_in": "r²SCAN", "starting_structure": "a calculated one from the Alexandria database"}, "values": {"plasma_frequency_eV": 6.29, "rms_fermi_velocity_1e5_m_per_s": 8.77, "resistivity_times_mean_free_path_1e-16_ohm_m2": 11.3, "lowest_plasma_frequency_eV": 6.2, "highest_plasma_frequency_eV": 6.45, "resistivity_times_mean_free_path_along_best_axis_1e-16_ohm_m2": 10.8, "resistivity_times_mean_free_path_along_worst_axis_1e-16_ohm_m2": 11.7}, "ground_state": {"method": "r²SCAN", "program": "dft", "energy_above_hull_meV_per_atom": 10, "magnetic_order": "none"}, "notes_on_the_results": {"notes": ["The plasma frequency is 6.45 eV at 7° from the normal to the bc plane, 6.21 at 7° from c and 6.20 along b, with a root mean square of 6.29. On their own k-mesh, these sums have 0.23 states per eV and atom at the Fermi level.", "The resistivity times λ is 10.8 × 10⁻¹⁶ Ω m² at 6° from the normal to the bc plane, 11.4 at 6° from c and 11.7 along b, with a harmonic mean of 11.3."]}, "run_times": {"this_property": ["r²SCAN single point with band energies, 8 runs (8 atoms, 432 k-points): from 9 s (bands at 225 k-points) to 22 s (bands at 2,211 k-points) on 16 vCPUs (AMD EPYC), summing to 1.9 min.", "BoltzTraP2, band interpolation and Boltzmann transport, 3 runs (8 atoms, 4 bands): from 11 s (612 irreducible k-points) to 14 s (1,616 irreducible k-points) on 4 vCPUs (Intel Xeon), summing to 38 s.", "BoltzTraP2, band interpolation and Boltzmann transport (8 atoms, 4 bands, 4,422 irreducible k-points): 39 s on 32 vCPUs (AMD EPYC).", "Together these used 54 vCPU-minutes."]}}